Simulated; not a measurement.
{"formula": "VOBr", "space_group": "Pmmn", "property": "magnetic ground state among collinear orders", "method": {"name": "r²SCAN+U+rVV10 (U = 1 eV on V)", "program": "dft", "known_error": "On oxides and halides with a U in our tests, it told rightly whether a magnet has a net moment or is an antiferromagnet in 158 of 184, missed measured ordered moments by 0.3 μB on average, and gave an order to 10 of 11 that really have none. Its competing phases and elements may have used one too. Put on one zero, their energies agreed within 0.13 meV per atom in nine of ten, but about one magnetic run in fifty ended in another state."}, "notes": ["The moments are spins alone, and a site's is that within a sphere whose radius is about 0.4 of its atom's shortest bond.", "In our tests on oxides, the gap in r²SCAN with a U missed measured ones by 0.5 eV on average, and was about as often too wide as too narrow."], "caution": "Some of these results are doubtful; see the notes after them.", "structure": {"origin_choice": 2, "cell": {"a": 3.418, "b": 3.759, "c": 8.42}, "sites": [["V", "2a", 0.25, 0.25, 0.1069], ["O", "2b", 0.25, 0.75, 0.0401], ["Br", "2b", 0.25, 0.75, 0.6731]], "relaxed_in": "r²SCAN+U+rVV10 (U = 1 eV on V)", "starting_structure": "a measured one from the Crystallography Open Database"}, "values": {"magnetic_order": "antiferromagnetic", "kind_of_order_is_decided_in_this_method": true, "net_moment_μB_per_formula_unit": 0.0, "site_moments_μB": {"V": [1.52, -1.52]}, "list_of_orders": [{"order": "the ground state's order (spins opposed in half of the V–V pairs at 3.12 Å, all at 3.43 Å, all at 3.76 Å and half at 7.09 Å)", "energy_meV_per_magnetic_atom": -7.9}, {"order": "spins opposed in half of the V–V pairs at 3.12 Å, half at 3.43 Å, all at 3.76 Å and half at 7.09 Å", "energy_meV_per_magnetic_atom": -7.9}, {"order": "spins opposed in half of the V–V pairs at 3.12 Å, none at 3.43 Å, all at 3.76 Å and half at 7.09 Å", "energy_meV_per_magnetic_atom": -6.6}, {"order": "spins opposed in 1/4 of the V–V pairs at 3.12 Å, half at 3.43 Å, half at 3.76 Å and 3/4 at 7.09 Å", "energy_meV_per_magnetic_atom": -3.8}, {"order": "parallel spins", "energy_meV_per_magnetic_atom": 0}]}, "ground_state": {"method": "r²SCAN+U+rVV10", "program": "dft", "energy_above_hull_meV_per_atom": 0}, "notes_on_the_results": {"notes": ["By their coarse meshes of k-points, the list's energies can be several meV off.", "Spins are opposed in half of the V–V pairs at 3.11 Å and in all at 3.42 Å. The spins form alternating (110) layers, 2.5 Å apart. The pairs that O bridges at over 140° are V–O–V at 3.76 Å (147°), all opposed.", "This is the lowest state found from ten collinear starts. The list's distances and energies, per V, are from rougher runs with fewer k-points, on the structure relaxed from parallel spins. With the two compared states relaxed and with the full k-points, this state lies 9.4 meV per V below parallel spins. The list leaves out further states, from +0.1 up.", "In its magnetic order, a distortion strains the crystal by up to 0.4%, which is averaged out in the structure that is given.", "The electrons with a U may settle in several states, and this is the lowest that a search found in this cell."]}}